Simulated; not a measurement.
{"formula": "YScN2", "space_group": "P4/mmm", "property": "effective masses", "method": {"name": "r²SCAN without spin–orbit coupling or phonons, as the bare bands' conductivity masses, averaged over each edge's carriers at 300 K", "program": "The DFT code and BoltzTraP2 26.3.1"}, "notes": ["A carrier's mass is the harmonic mean over directions.", "The distance to the next band is the least at one k-point, among the states within 0.1 eV of the edge."], "caution": "Some of these results are doubtful; see the notes after them.", "structure": {"cell": {"a": 3.34, "c": 4.71}, "sites": [["Y", "1a", 0, 0, 0], ["Sc", "1d", 0.5, 0.5, 0.5], ["N", "1b", 0, 0, 0.5], ["N", "1c", 0.5, 0.5, 0]], "relaxed_in": "r²SCAN", "starting_structure": "a calculated one from the Open Quantum Materials Database"}, "values": {"electron_mass_mₑ": 0.24, "electron_masses_by_direction_mₑ": {"in the ab plane": 0.24, "along c": 0.25}, "electron_density_of_states_mass_mₑ": 0.65, "effective_density_of_conduction_states_at_300_K_per_cm3": 1.3e+19, "conduction_bottom_at": "Γ", "distance_to_the_next_conduction_band_eV": 0.0, "hole_mass_mₑ": 0.47, "hole_masses_by_direction_mₑ": {"in the ab plane": 0.51, "along c": 0.42}, "hole_density_of_states_mass_mₑ": 0.99, "effective_density_of_valence_states_at_300_K_per_cm3": 2.5e+19, "valence_top_at": "Γ", "distance_to_the_next_valence_band_eV": 0.0}, "ground_state": {"method": "r²SCAN", "program": "dft", "energy_above_hull_meV_per_atom": 97, "magnetic_order": "none"}, "notes_on_the_results": {"notes": ["The gap of these bands, 0.43 eV, is well under HSE06's with spin–orbit coupling, 0.96, so a light band's mass is probably too light.", "The remaining notes are on the crystal's structure and ground state.", "Another structure of this formula, one from the Materials Project in space group R-3m, lies 39 meV per atom below the crystal.", "In r²SCAN, a gap as narrow as this crystal's is often half the real one, or less."], "on_the_method": {"known_error": "These bands' gap is far from HSE06's, which our tests don't cover, and a light band's mass can then be off by a factor of two or more."}}, "run_times": {"this_property": ["r²SCAN single point with band energies, 6 runs (4 atoms, 392 k-points): from 7 s (bands at 100 k-points) to 8 s (bands at 320 k-points) on 4 vCPUs (AMD EPYC), summing to 43 s.", "BoltzTraP2, band interpolation and Boltzmann transport (4 atoms, 5 bands, 664 irreducible k-points): 56 s on 4 vCPUs (AMD EPYC).", "Together these used 6.6 vCPU-minutes."]}}